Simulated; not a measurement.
{"formula": "InAl3N4", "space_group": "Cm", "property": "core-level shift in X-ray photoemission", "of": {"line": "Al 2p", "reference": "aluminium, in space group 225"}, "method": {"name": "r²SCAN without spin–orbit coupling, with a core electron taken out of one atom in a supercell of 64 atoms, and the valence electrons relaxed (ΔSCF). Our own script subtracts the reference crystal's result", "program": "VASP 6.6.1, with our DFT code and pydefect 0.10.1 for a charged supercell's images", "known_error": "In our tests on 31 lines of mostly covalent crystals with a gap and no oxygen or halogen, it missed the measured shifts by 0.3 eV on average, usually too high, and by about 0.9 in diamond, AlN and ZnS, while in ionic oxides most shifts were about 1 eV too high."}, "notes": ["The hole leaves the supercell charged. The screening part includes a correction of +0.46 eV for its periodic images, with the electrons' permittivity of 4.7 to 5.0 that our DFT code gives in r²SCAN.", "Counted from the valence band's top, as the known error's measurements of such crystals are too, a shift tells as much of that top as of the atom's charge. Counted from the Fermi level, as most spectra are, the line would lie higher by up to that top's real distance from the conduction band. The top is r²SCAN's, whose error differs between kinds of state, so a small shift between two crystals with unlike tops may be the functional's.", "The sites of Al are numbered as the structure lists them, and a value without a site is the mean over its atoms.", "A positive shift is a higher binding energy than the reference's. The initial-state part is from the level's depth in the ground state, and the screening part is positive where the hole is screened less well than in the reference. Satellites, vibrations and surfaces are left out.", "The level's depth is from the crystal's own cell, and the screening part from two runs of the supercell with the same settings, with the hole and without. There the hole's atom is a species of its own, and the others may have softer PAW files.", "The reference was calculated at its measured structure.", "The remaining notes are on the crystal's structure and ground state.", "The gap in r²SCAN is typically 20 to 30% too narrow, by our tests."], "structure": {"cell": {"a": 11.774, "b": 3.202, "c": 5.575, "beta": 117.84}, "sites": [["In", "2a", 0, 0, 0], ["Al", "2a", 0.2443, 0, 0.5813], ["Al", "2a", 0.4968, 0, 0.5036], ["Al", "2a", 0.7546, 0, 0.0932], ["N", "2a", 0.2037, 0, 0.2049], ["N", "2a", 0.4232, 0, 0.734], ["N", "2a", 0.6861, 0, 0.6944], ["N", "2a", 0.9375, 0, 0.2983]], "relaxed_in": "r²SCAN", "starting_structure": "an ordered model of a disordered alloy, made by putting other elements into a structure from the Materials Project or the Crystallography Open Database and relaxing it with the learned potential PET-OMat"}, "values": {"binding_energy_from_the_valence_band_top_eV": 71.94, "binding_energy_shift_eV": -0.76, "initial_state_part_eV": -2.51, "screening_part_eV": 1.74, "binding_energy_from_the_valence_band_top_by_site_eV": {"Al1": 71.97, "Al2": 71.77, "Al3": 72.06}, "binding_energy_shift_by_site_eV": {"Al1": -0.73, "Al2": -0.93, "Al3": -0.64}, "initial_state_part_by_site_eV": {"Al1": -2.47, "Al2": -2.68, "Al3": -2.37}, "screening_part_by_site_eV": {"Al1": 1.74, "Al2": 1.75, "Al3": 1.74}, "counted_from": "the valence band's top", "reference_counted_from": "the Fermi level"}, "ground_state": {"method": "r²SCAN", "program": "our DFT code", "energy_above_hull_meV_per_atom": 85, "magnetic_order": "none"}, "run_times": {"this_property": ["Our DFT code, r²SCAN DFPT permittivity and Born charges with their ground state (8 atoms, 192 k-points, further k-points of its own for the field's response): 13 s on 16 vCPUs (AMD EPYC).", "pydefect, image-charge correction: 1 s on 4 vCPUs (Intel Xeon).", "Its runs, timed or not, include those on its reference."]}}